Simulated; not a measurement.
{"material": "amorphous Hf₆₆Ta₂₁Si₁₃ oxide", "family": "amorphous high-κ oxides", "design": {"base": "Hf", "second": "Si", "second_percent": 13, "third": "Ta", "third_percent": 21, "fourth": null, "fourth_percent": 0, "nitrogen": 0}, "nominal_atomic_percent": {"Hf": 21.26, "O": 67.79, "Si": 4.19, "Ta": 6.76}, "method": "One cell of this glass, which learned potentials quenched from the melt and DFT then relaxed. One cell's values scatter about the glass's. Springs kept the hot anions from pairing. So fast a quench leaves more disorder than a real glass has, and the composition may really crystallise or unmix. VASP then calculated the cells in r²SCAN+rVV10 at one k-point, without spin. A cell counts as relaxed if no force is over 0.15 eV/Å. A learned potential proposes how the ions follow a strain or a field, and directions in which it slides are pinned. That can leave one cell's modulus a fifth too high. The moduli are Voigt's averages, an upper bound. Neighbours are counted within 1.32 times the cation's usual distance to its three nearest anions, and their means are over the cations. The mean bond length averages each kind of bond's median. The formation energy is from the elements' crystals and molecules, whose runs had their own cutoff and k-meshes, with no correction. The electrons' responses are plain r²SCAN's. The spectrum is of independent electrons on a finer mesh, with the empty bands raised by HSE06's shift. Tauc's line is fitted where α is 30,000 to 200,000 per cm, and no gap is given where it ends well below the cells' lowest transitions. The index is at 633 nm, from ε∞ in a finite field, with that spectrum's dispersion.", "check_against_measurements": {"summary": "Against measurements on dense films and bulk glasses of oxides and oxynitrides, this method's mean error, and its root-mean-square error in a change, were: density 1% low and 5% (45 cases); Young's modulus 18% low and 21% (29 cases); index 1% high and 3% (34 cases); dielectric constant κ 3% low and 37% (76 cases); Tauc gap 13% low and 23% (31 cases, and 1 with no value). Over amorphous materials of all sorts, they were 1% high and 2% for 50 bond lengths, and 1% high and 13% for 53 coordination numbers. No formation energy or thermal conductivity was compared.", "properties": {"density": {"bar": "met", "least_change_taken_as_resolved": "12%"}, "Young's modulus": {"bar": "missed, with an error in a change of 21% (23% among films), against a bar of 11% and 64% for predicting no change", "least_change_taken_as_resolved": "26%"}, "refractive index": {"bar": "missed, with an error in a change of 4.1% among films, against a bar of 3.5% and 19% for predicting no change", "least_change_taken_as_resolved": "7%"}, "dielectric constant κ": {"bar": "missed, with an error in a change of 37% (45% among films), against a bar of 15% and 90% for predicting no change", "least_change_taken_as_resolved": "57%"}, "Tauc gap": {"bar": "missed, with an error in a change of 23%, against a bar of 9% and 39% for predicting no change", "least_change_taken_as_resolved": "26%"}, "mean bond length": {"bar": "missed, with an error in a change of 2.7% among films, against a bar of 2% and 22% for predicting no change", "least_change_taken_as_resolved": "4%"}, "mean coordination number": {"bar": "missed, with an error in a change of 13% (15% among films), against a bar of 10% and 69% for predicting no change", "least_change_taken_as_resolved": "17%"}}}, "atoms_in_the_cell": {"Hf": 21, "O": 70, "Si": 4, "Ta": 8}, "density_g_per_cm3": 8.218, "youngs_modulus_gpa": 130.335, "mean_coordination": 5.879, "mean_bond_length_angstrom": 2.033, "formation_energy_ev_per_atom": -3.436, "static_dielectric_constant": 17.131, "refractive_index": 2.042, "tauc_gap_ev": 5.003, "bulk_modulus_gpa": 104.584, "shear_modulus_gpa": 50.428, "electronic_dielectric_constant": 4.04, "hse06_gap_between_levels_at_gamma_ev": 4.975, "failures": [], "structure_from_the_learned_potential": {"cubic_cell_side_angstrom": 10.917, "positions_angstrom": {"Hf": [[2.111, 2.739, 5.662], [10.735, 0.621, 4.981], [0.681, 4.027, 10.106], [8.309, 9.231, 7.583], [10.509, 7.187, 1.295], [9.78, 6.821, 9.162], [10.08, 3.731, 7.155], [4.778, 9.77, 8.211], [5.25, 6.265, 4.307], [8.581, 4.428, 0.631], [3.362, 8.122, 2.23], [6.611, 4.162, 9.017], [9.417, 1.517, 9.575], [8.081, 9.81, 0.062], [3.966, 2.419, 8.307], [1.653, 10.635, 10.746], [2.95, 10.584, 5.369], [7.237, 1.463, 6.577], [2.574, 7.578, 10.113], [1.311, 8.707, 7.407], [6.404, 7.249, 9.712]], "O": [[6.888, 6.058, 5.403], [8.004, 5.688, 9.839], [6.756, 8.174, 0.73], [10.663, 5.177, 8.497], [6.21, 10.83, 7.114], [3.451, 9.275, 6.828], [10.82, 2.409, 3.398], [1.819, 1.073, 4.462], [4.149, 4.638, 8.65], [1.43, 4.393, 6.791], [2.036, 4.015, 4.043], [6.245, 5.989, 7.983], [3.681, 6.666, 0.705], [6.823, 10.4, 3.295], [6.131, 6.296, 2.501], [1.143, 4.997, 2.013], [3.744, 3.576, 6.517], [8.389, 10.71, 9.078], [5.085, 2.866, 10.364], [7.098, 3.616, 1.849], [8.873, 0.047, 5.914], [8.524, 6.379, 1.413], [10.326, 8.584, 7.976], [4.485, 9.87, 1.998], [0.415, 7.605, 10.348], [7.993, 8.09, 3.172], [10.904, 2.74, 8.798], [0.177, 2.167, 6.161], [8.801, 0.749, 0.653], [8.0, 3.111, 10.061], [3.948, 6.245, 5.914], [4.365, 0.589, 9.193], [5.013, 8.319, 3.829], [2.4, 9.056, 4.001], [0.938, 10.203, 6.115], [9.356, 4.255, 2.5], [6.235, 10.769, 0.023], [5.079, 4.211, 3.952], [10.333, 2.821, 0.471], [8.063, 4.467, 7.292], [1.284, 7.763, 2.269], [0.054, 0.337, 9.85], [4.518, 8.132, 9.525], [2.308, 6.949, 8.114], [3.293, 6.216, 3.273], [6.46, 8.62, 8.177], [3.035, 1.243, 6.848], [7.628, 8.841, 5.683], [8.592, 7.022, 7.339], [3.534, 4.06, 1.624], [10.311, 5.451, 0.058], [5.21, 1.668, 2.14], [2.152, 9.471, 9.099], [8.316, 8.243, 9.645], [5.627, 5.382, 10.501], [5.969, 2.627, 7.793], [9.546, 8.897, 1.114], [1.129, 7.33, 5.837], [4.658, 0.008, 4.487], [2.57, 3.133, 9.859], [8.801, 2.09, 7.634], [2.525, 9.016, 0.62], [10.301, 9.275, 4.267], [0.646, 0.219, 1.615], [7.045, 2.195, 4.71], [10.562, 6.507, 3.527], [10.085, 4.483, 5.283], [3.07, 0.908, 0.487], [2.154, 5.493, 10.204], [9.316, 0.412, 3.365]], "Si": [[2.604, 4.842, 2.727], [7.288, 7.242, 1.985], [5.272, 9.911, 3.4], [7.47, 5.948, 6.875]], "Ta": [[4.895, 1.098, 0.329], [3.826, 4.676, 10.753], [10.193, 1.339, 1.89], [6.13, 2.904, 3.219], [0.743, 7.996, 4.172], [10.77, 4.465, 3.563], [8.313, 9.633, 4.198], [3.028, 5.374, 7.198]]}}, "structure_relaxed_by_dft": {"cubic_cell_side_angstrom": 10.911, "positions_angstrom": {"Hf": [[2.091, 2.74, 5.68], [10.728, 0.614, 4.975], [0.682, 4.032, 10.085], [8.327, 9.215, 7.576], [10.513, 7.172, 1.316], [9.782, 6.82, 9.17], [10.065, 3.726, 7.155], [4.784, 9.75, 8.22], [5.248, 6.27, 4.298], [8.571, 4.438, 0.623], [3.374, 8.126, 2.225], [6.607, 4.15, 8.992], [9.385, 1.523, 9.564], [8.081, 9.802, 0.06], [3.954, 2.401, 8.324], [1.598, 10.588, 10.765], [2.959, 10.593, 5.367], [7.217, 1.451, 6.573], [2.581, 7.557, 10.112], [1.339, 8.687, 7.396], [6.411, 7.241, 9.704]], "O": [[6.89, 6.066, 5.383], [8.006, 5.681, 9.819], [6.76, 8.171, 0.733], [10.653, 5.174, 8.491], [6.173, 10.829, 7.117], [3.451, 9.274, 6.823], [10.826, 2.437, 3.384], [1.812, 1.09, 4.469], [4.184, 4.621, 8.662], [1.435, 4.383, 6.825], [2.044, 4.031, 4.063], [6.24, 5.993, 7.974], [3.696, 6.636, 0.708], [6.834, 10.406, 3.247], [6.124, 6.284, 2.49], [1.145, 5.009, 2.02], [3.739, 3.566, 6.528], [8.386, 10.691, 9.066], [5.043, 2.835, 10.383], [7.105, 3.609, 1.858], [8.866, 0.05, 5.923], [8.524, 6.384, 1.403], [10.344, 8.568, 7.97], [4.489, 9.914, 1.953], [0.431, 7.614, 10.366], [7.984, 8.08, 3.186], [10.878, 2.735, 8.794], [0.153, 2.155, 6.166], [8.789, 0.751, 0.653], [7.985, 3.106, 10.064], [3.97, 6.237, 5.917], [4.349, 0.574, 9.196], [5.014, 8.336, 3.782], [2.421, 9.07, 3.985], [0.949, 10.16, 6.074], [9.35, 4.289, 2.494], [6.233, 10.745, 10.888], [5.061, 4.225, 3.947], [10.322, 2.841, 0.469], [8.05, 4.465, 7.279], [1.302, 7.752, 2.283], [0.032, 0.342, 9.845], [4.522, 8.115, 9.527], [2.316, 6.937, 8.119], [3.301, 6.227, 3.269], [6.474, 8.618, 8.183], [3.023, 1.236, 6.84], [7.61, 8.847, 5.683], [8.591, 7.019, 7.34], [3.53, 4.045, 1.639], [10.312, 5.464, 0.05], [5.175, 1.68, 2.128], [2.15, 9.451, 9.101], [8.324, 8.227, 9.645], [5.658, 5.356, 10.5], [5.957, 2.612, 7.793], [9.553, 8.894, 1.122], [1.16, 7.305, 5.825], [4.664, 0.03, 4.464], [2.554, 3.129, 9.817], [8.773, 2.091, 7.636], [2.536, 8.996, 0.628], [10.286, 9.286, 4.253], [0.627, 0.206, 1.644], [7.018, 2.19, 4.706], [10.559, 6.527, 3.534], [10.097, 4.489, 5.291], [3.006, 0.9, 0.454], [2.167, 5.482, 10.199], [9.309, 0.443, 3.377]], "Si": [[2.611, 4.843, 2.739], [7.288, 7.24, 1.99], [5.278, 9.935, 3.364], [7.465, 5.953, 6.862]], "Ta": [[4.852, 1.036, 0.341], [3.85, 4.665, 10.761], [10.178, 1.361, 1.882], [6.108, 2.905, 3.213], [0.759, 8.017, 4.179], [10.767, 4.478, 3.563], [8.308, 9.64, 4.193], [3.051, 5.356, 7.208]]}}, "run_times": ["melt and quench on the learned potential PET-MAD-S 1.6 (with VASP's single points, to correct its pressure), 6 runs (96 to 103 atoms): 4,534 to 7,980 s each on 4 vCPUs (AMD EPYC).", "r²SCAN+rVV10 relaxation in VASP, 6 runs (96 to 103 atoms): 300 to 1,024 s each on 16 vCPUs (AMD EPYC, Intel Xeon).", "r²SCAN response to a field in VASP, 4 runs (96 to 103 atoms): 940 to 1,928 s each on 16 vCPUs (AMD EPYC, Intel Xeon).", "r²SCAN+rVV10 force constants in VASP, 4 runs (96 to 103 atoms): 674 to 1,327 s each on 16 vCPUs (AMD EPYC).", "r²SCAN+rVV10 elastic constants in VASP, 5 runs (96 to 103 atoms): 834 to 1,449 s each on 16 vCPUs (AMD EPYC).", "HSE06 levels in VASP, 4 runs (96 to 103 atoms): 261 to 306 s each on 16 vCPUs (AMD EPYC).", "r²SCAN optical spectrum in VASP, 4 runs (96 to 103 atoms): 437 to 767 s each on 16 vCPUs (AMD EPYC, Intel Xeon).", "r²SCAN response to a field in VASP (again, by damped steps, as the Born charges had missed their sum rule) (99 atoms): 1,684 s on 16 vCPUs (Intel Xeon).", "r²SCAN+rVV10 elastic constants in VASP, with no result: 1,272 s on 16 vCPUs (AMD EPYC)."]}